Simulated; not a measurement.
{"formula": "GaP", "crystal": "GaP", "space_group": "F-43m", "property": "how much a point defect lowers the lattice thermal conductivity", "of": {"defect": "Si on P's site", "site": "4c (0.25, 0.25, 0.25)", "charge": -1, "unpaired_electrons": 0, "guest's_distance_from_that_site_in_r²SCAN_Å": 0.0, "masses_amu": {"Si": 28.1, "P": 31.0}, "1e20_per_cm3_as_percent_of_the_atoms": 0.2}, "series": ["Defects on P's site in GaP, at a charge of −1, as scatterers of heat", "Si on P's site in GaP, at each charge, as a scatterer of heat", "Si on P's site in different crystals, at a charge of −1, as a scatterer of heat"], "method": {"programs": "VASP 6.6.1 for the forces, phono3py 4.13 for three-phonon scattering and the Boltzmann equation, FourPhonon 1.3 for four-phonon scattering, and our own scripts for the sum over the three lowest branches, isotope scattering (by Tamura's formula), relaxations, force constants and T-matrix", "steps": ["The defect's spin and starting structure were taken from a separate search of ours in VASP, among several structures. By that search's energies in r²SCAN, set against HSE06's band edges, this is its stable charge for Fermi levels from 0.21 to 2.26 eV above the valence-band top, in a gap of 2.26 eV.", "It was relaxed in r²SCAN in supercells of 64 and 216 sites, and from r²SCAN's structure in HSE06 and in PBEsol in 64, each at that method's own lattice constants, in a uniform background charge. Since one k-point can distort a defect in the small supercell, r²SCAN relaxed it there with 4 symmetric ones, and the force that one alone then leaves was taken out of the other two methods' relaxations. Its distances and stretching constants are given for the large supercell in r²SCAN, and for the small one in the other two.", "In each of those, force constants were calculated for the guest and its first neighbours, and for any far-moved or spin-bearing atoms and their neighbours, by moves of ±0.02 Å, with symmetry used for equivalent atoms. In r²SCAN's small supercell that was done for the nearest 17 atoms, out to about the second neighbours, and every method takes the outer ones' part from there. HSE06 and PBEsol take the change from the small supercell to the large one from r²SCAN. Further out, to about 11 Å, the change in the force constants comes from the defect's strain and the pure crystal's third-order constants.", "Each phonon's rate of scattering is the T-matrix's, which holds to all orders for one defect in an endless crystal (after Mingo and others, 2010). It's averaged over the defect's orientations, multiplied by the concentration, and added to the phonon's other rates. A rate that is given for a frequency is a weighted mean over the phonons within about 12% of it, each scaled to it as the fourth power (or within about 20% and as the square, for the pure crystal's). So near a sharp resonance it can be far from the rate at that very frequency. Mass and bonds interfere, so their separate parts don't add up to the whole. A resonance here is a frequency at which one scattering channel's phase shift rises through an odd multiple of π/2, where that channel scatters as strongly as it can. It may be sharp or very broad, and is counted only if the shift goes on by at least 0.1π before it falls back. The shifts are found with the crystal's spectrum smoothed over about 0.2% of its highest frequency, so a resonance that needs a sharper feature of that spectrum, such as a flat band's edge, isn't counted. In 200 tests on coarser grids of frequencies and wavevectors, 96% gave the same result within 3%. In the others the lowest resonance moved by up to 60%, or was found on only one grid.", "The pure crystal was relaxed in each method, at 0 K and with no thermal expansion. HSE06's was relaxed in r²SCAN with the hybrid's change in the forces and stress added, as found in a supercell of 64 atoms.", "Its harmonic force constants come from moving each atom by ±0.02 Å, in r²SCAN in a supercell of 216 atoms. HSE06's and PBEsol's are those, plus the method's own difference from r²SCAN in 64 atoms. Each supercell has one k-point, away from Γ, and a cutoff of 420 eV. The host's Ga has its d shell in the PAW core. The dipoles' long-range part has VASP's Born charges in PBEsol, and the electronic permittivity in r²SCAN from our DFT code. It's multiplied by 1.02 in HSE06 and 0.89 in PBEsol, as fitted to their distant force constants.", "Its third- and fourth-order constants were fitted to the forces in small, randomly shaken supercells, in r²SCAN and in PBEsol. HSE06 has no fit of its own. It takes r²SCAN's, with the third order multiplied by 1.01, the ratio of the two methods' cubic forces in one shaken supercell.", "The conductivity is the lattice's alone, with three-phonon, four-phonon and natural isotope scattering, and is a mean over directions unless one is named. Relaxation times were summed over a mesh of 29,791 wavevectors, except in the three lowest branches, which our own script summed over 6,000 distinct ones that crowd towards Γ. There the three- and four-phonon rates are interpolated, with the three-phonon ones near Γ calculated on meshes two and four times as fine. For longer waves than were calculated, both are taken to fall as the square of the frequency. What the full solution of the Boltzmann equation adds to the relaxation times' result was taken from a mesh of 9,261 wavevectors, and the tunnelling between branches was added."], "known_error": "This method missed our pass mark against measurements at 300 K. For 11 impurities that give few free carriers, r²SCAN's added thermal resistivity is typically off by a factor of 1.6, either way, where the mark was 1.5. The worst three are off by 2.5 to 3, and the conductivity itself typically by 22%. Of 21 pairs of their samples that differ clearly, 15 are in the right order. A twelfth impurity gave no result. It's much worse for dopants that give free carriers. For five in Si, 3C-SiC and GaN, the measured added resistivity is typically four times r²SCAN's, and can be far more, probably because the carriers' own scattering is left out. So these values aren't those of a crystal with that many free carriers. The change in the force constants is cut off beyond the nearest atoms, in every method alike. Against r²SCAN's own forces for a frozen sound wave, on ten dopants, that put the bonds' part of the scattering off by about 10% in the middle of the acoustic band, and by a typical factor of 1.5 (2.7 at worst) at the lowest frequencies tested, either way. Against published calculations of 12 defects, r²SCAN's added resistivity is within 40% for nine. For three shallow dopants it's about two to four times smaller than theirs, which we haven't explained."}, "results": {"r²SCAN": {"mean_conductivity_at_300_K_without_free_carriers_W_per_m_K": {"pure": 103, "1e17 per cm³": 103, "1e18 per cm³": 103, "1e19 per cm³": 101, "1e20 per cm³": 89.2, "1e21 per cm³": 54.3}, "defects_per_cm3_that_lower_it_by": {"a tenth": 7e+19, "half": "over 1e21"}, "with_1e20_defects_per_cm3": {"fall_at_300_K_percent": 13, "added_thermal_resistivity_at_300_K_m_K_per_kW": 1.5, "conductivity_at_300_K_with_part_of_the_scattering_W_per_m_K": {"the change of mass alone": 102, "the change of the bonds alone": 88.9}, "other_conductivities_W_per_m_K": {"at 200 K": {"pure": 173, "with_defects": 142}, "at 400 K": {"pure": 71.1, "with_defects": 64.0}, "at 600 K": {"pure": 42.1, "with_defects": 39.5}, "with boundaries that limit free paths to 20 nm, at 300 K": {"pure": 8.03, "with_defects": 7.6}, "with boundaries that limit free paths to 100 nm, at 300 K": {"pure": 22.3, "with_defects": 20.1}, "with boundaries that limit free paths to 1000 nm, at 300 K": {"pure": 58.9, "with_defects": 50.9}}, "below_which_half_of_the_heat_is_carried_by_relaxation_times_at_300_K": {"frequency_THz": {"pure": 2.1}, "free_path_nm": {"pure": 770}}, "mean_scattering_rates_of_phonons_at_300_K_per_ns": {"0.5 THz": {"by_the_defects": 0.00078, "by_their_mass_alone": 1.6e-05, "by_their_bonds_alone": 0.00077, "in_the_pure_crystal": 0.77}, "1 THz": {"by_the_defects": 0.014, "by_their_mass_alone": 0.00027, "by_their_bonds_alone": 0.014, "in_the_pure_crystal": 5.0}, "1.5 THz": {"by_the_defects": 0.095, "by_their_mass_alone": 0.0015, "by_their_bonds_alone": 0.096, "in_the_pure_crystal": 3.6}, "2 THz": {"by_the_defects": 0.57, "by_their_mass_alone": 0.0062, "by_their_bonds_alone": 0.59, "in_the_pure_crystal": 3.9}, "3 THz": {"by_the_defects": 15, "by_their_mass_alone": 0.061, "by_their_bonds_alone": 16, "in_the_pure_crystal": 28}, "4 THz": {"by_the_defects": 9.3, "by_their_mass_alone": 0.041, "by_their_bonds_alone": 9.9, "in_the_pure_crystal": 160}}}, "lowest_resonance": "none up to 4.2 THz, below which over 90% of the pure crystal's heat is carried", "the_guest's_neighbours": [{"to": "4 Ga", "distance_Å": 2.35, "stretching_constant_eV_per_Å2": 8.5}], "P's_neighbours_in_the_pure_crystal": [{"to": "4 Ga", "distance_Å": 2.37, "stretching_constant_eV_per_Å2": 6.4}], "principal_stiffnesses_against_moving_that_atom_alone_eV_per_Å2": {"Si": [14.4, 14.4, 14.4], "P in the pure crystal": [13.1, 13.1, 13.1]}}, "HSE06": {"mean_conductivity_at_300_K_without_free_carriers_W_per_m_K": {"pure": 113, "1e17 per cm³": 113, "1e18 per cm³": 113, "1e19 per cm³": 111, "1e20 per cm³": 96.6, "1e21 per cm³": 57.2}, "defects_per_cm3_that_lower_it_by": {"a tenth": 6.1e+19, "half": "over 1e21"}, "with_1e20_defects_per_cm3": {"fall_at_300_K_percent": 15, "added_thermal_resistivity_at_300_K_m_K_per_kW": 1.5, "conductivity_at_300_K_with_part_of_the_scattering_W_per_m_K": {"the change of mass alone": 113, "the change of the bonds alone": 96.2}, "other_conductivities_W_per_m_K": {"at 200 K": {"pure": 189, "with_defects": 152}, "at 400 K": {"pure": 78.3, "with_defects": 69.5}, "at 600 K": {"pure": 46.7, "with_defects": 43.4}, "with boundaries that limit free paths to 20 nm, at 300 K": {"pure": 8.41, "with_defects": 7.91}, "with boundaries that limit free paths to 100 nm, at 300 K": {"pure": 23.6, "with_defects": 21.0}, "with boundaries that limit free paths to 1000 nm, at 300 K": {"pure": 63.2, "with_defects": 53.7}}, "below_which_half_of_the_heat_is_carried_by_relaxation_times_at_300_K": {"frequency_THz": {"pure": 2.1}, "free_path_nm": {"pure": 840}}, "mean_scattering_rates_of_phonons_at_300_K_per_ns": {"0.5 THz": {"by_the_defects": 0.00079, "by_their_mass_alone": 1.5e-05, "by_their_bonds_alone": 0.00077, "in_the_pure_crystal": 0.75}, "1 THz": {"by_the_defects": 0.014, "by_their_mass_alone": 0.00026, "by_their_bonds_alone": 0.014, "in_the_pure_crystal": 4.4}, "1.5 THz": {"by_the_defects": 0.096, "by_their_mass_alone": 0.0015, "by_their_bonds_alone": 0.097, "in_the_pure_crystal": 3.4}, "2 THz": {"by_the_defects": 0.56, "by_their_mass_alone": 0.006, "by_their_bonds_alone": 0.58, "in_the_pure_crystal": 3.5}, "3 THz": {"by_the_defects": 16, "by_their_mass_alone": 0.061, "by_their_bonds_alone": 16, "in_the_pure_crystal": 24}, "4 THz": {"by_the_defects": 9.8, "by_their_mass_alone": 0.043, "by_their_bonds_alone": 10, "in_the_pure_crystal": 120}}}, "lowest_resonance": "none up to 4.2 THz, below which over 90% of the pure crystal's heat is carried", "the_guest's_neighbours": [{"to": "4 Ga", "distance_Å": 2.35, "stretching_constant_eV_per_Å2": 8.8}], "P's_neighbours_in_the_pure_crystal": [{"to": "4 Ga", "distance_Å": 2.37, "stretching_constant_eV_per_Å2": 6.7}], "principal_stiffnesses_against_moving_that_atom_alone_eV_per_Å2": {"Si": [14.6, 14.6, 14.6], "P in the pure crystal": [13.5, 13.5, 13.5]}}, "PBEsol": {"mean_conductivity_at_300_K_without_free_carriers_W_per_m_K": {"pure": 98.3, "1e17 per cm³": 98.3, "1e18 per cm³": 98.0, "1e19 per cm³": 95.9, "1e20 per cm³": 81.5, "1e21 per cm³": 47.1}, "defects_per_cm3_that_lower_it_by": {"a tenth": 4.9e+19, "half": 8.7e+20}, "with_1e20_defects_per_cm3": {"fall_at_300_K_percent": 17, "added_thermal_resistivity_at_300_K_m_K_per_kW": 2.1, "conductivity_at_300_K_with_part_of_the_scattering_W_per_m_K": {"the change of mass alone": 98.1, "the change of the bonds alone": 81.1}, "other_conductivities_W_per_m_K": {"at 200 K": {"pure": 168, "with_defects": 129}, "at 400 K": {"pure": 66.4, "with_defects": 57.9}, "at 600 K": {"pure": 38.3, "with_defects": 35.4}, "with boundaries that limit free paths to 20 nm, at 300 K": {"pure": 8.13, "with_defects": 7.55}, "with boundaries that limit free paths to 100 nm, at 300 K": {"pure": 22.0, "with_defects": 19.1}, "with boundaries that limit free paths to 1000 nm, at 300 K": {"pure": 56.3, "with_defects": 46.4}}, "below_which_half_of_the_heat_is_carried_by_relaxation_times_at_300_K": {"frequency_THz": {"pure": 2.0}, "free_path_nm": {"pure": 760}}, "mean_scattering_rates_of_phonons_at_300_K_per_ns": {"0.5 THz": {"by_the_defects": 0.0014, "by_their_mass_alone": 1.9e-05, "by_their_bonds_alone": 0.0013, "in_the_pure_crystal": 0.88}, "1 THz": {"by_the_defects": 0.026, "by_their_mass_alone": 0.00033, "by_their_bonds_alone": 0.026, "in_the_pure_crystal": 3.4}, "1.5 THz": {"by_the_defects": 0.19, "by_their_mass_alone": 0.002, "by_their_bonds_alone": 0.2, "in_the_pure_crystal": 3.5}, "2 THz": {"by_the_defects": 1.6, "by_their_mass_alone": 0.0095, "by_their_bonds_alone": 1.6, "in_the_pure_crystal": 5.6}, "3 THz": {"by_the_defects": 23, "by_their_mass_alone": 0.081, "by_their_bonds_alone": 24, "in_the_pure_crystal": 32}, "4 THz": {"by_the_defects": 18, "by_their_mass_alone": 0.052, "by_their_bonds_alone": 19, "in_the_pure_crystal": 110}}}, "lowest_resonance": "none up to 4 THz, below which over 90% of the pure crystal's heat is carried", "the_guest's_neighbours": [{"to": "4 Ga", "distance_Å": 2.35, "stretching_constant_eV_per_Å2": 8.4}], "P's_neighbours_in_the_pure_crystal": [{"to": "4 Ga", "distance_Å": 2.37, "stretching_constant_eV_per_Å2": 6.5}], "principal_stiffnesses_against_moving_that_atom_alone_eV_per_Å2": {"Si": [13.5, 13.5, 13.5], "P in the pure crystal": [12.5, 12.5, 12.5]}}}, "agreement": "At 300 K, 1e20 of these defects per cm³ lower the mean conductivity by 13% in r²SCAN, 15% in HSE06 and 17% in PBEsol. So the methods roughly agree on the added resistivity, whose largest value is 1.42 times the smallest. Beside that of the P that it replaces, the guest's mean stiffness is 11% higher in r²SCAN, 8% higher in HSE06 and 9% higher in PBEsol. In every method the change of the bonds alone scatters more than that of mass. None of them has a resonance in the range that was searched.", "structure": {"host": {"cell_in_Å": {"r²SCAN": {"a": 5.467}, "HSE06": {"a": 5.463}, "PBEsol": {"a": 5.474}}, "sites_in_r²SCAN": [["Ga", "4a", 0.0, 0.0, 0.0], ["P", "4c", 0.25, 0.25, 0.25]], "starting_structure": "a measured one from the Crystallography Open Database"}, "the_guest's_place_in_r²SCAN_as_fractions_of_the_cell": [0.25, 0.25, 0.25], "nearby_atoms_in_r²SCAN_in_Å_from_the_guest_with_x_along_a_and_y_in_the_plane_of_a_and_b": [["Si", 0.0, 0.0, 0.0], ["Ga", -1.36, -1.36, -1.36], ["Ga", 1.36, 1.36, -1.36], ["Ga", 1.36, -1.36, 1.36], ["Ga", -1.36, 1.36, 1.36], ["P", 2.75, 2.75, -0.01], ["P", -2.74, -2.74, -0.01], ["P", -2.75, -0.01, -2.75], ["P", 0.01, 2.75, -2.75], ["P", 2.75, -0.01, 2.75], ["P", 0.01, -2.74, 2.74], ["P", 2.75, -2.75, 0.01], ["P", -0.01, -2.75, -2.75], ["P", 2.75, 0.01, -2.75], ["P", -2.75, 2.75, 0.01], ["P", -2.74, 0.01, 2.74], ["P", -0.01, 2.75, 2.75]]}, "notes": {"on all the methods": ["These values are for this defect alone, spread at random, with no clusters or precipitates. The higher concentrations may be far more than the crystal can dissolve.", "A charged defect comes with free carriers or with other defects that balance its charge, and their own scattering is left out, as is any heat that carriers conduct. For a shallow dopant, the free carriers can scatter more than the dopant does.", "The charge's pull on the ions is included only within the supercell. In 16 tests in r²SCAN, carrying it on to 11 Å by Coulomb's law typically raised the added resistivity by about 10% (from −4 to +21%), so it's probably a little low here, unless other charges screen that pull. The rates at the lowest frequencies typically rose by half, and at most nearly threefold, while some others fell. In 56 more tests it moved the lowest resonance by over 10% in about a tenth, and at most by a factor of two.", "Spin–orbit coupling is left out.", "In r²SCAN, the added resistivity at 1e20 per cm³ changes by under 0.1% without the finest mesh of wavevectors, by relaxation times, and by 12% if the second neighbours' own force constants come from the strain alone.", "The pure crystal's own force constants and scattering rates were calculated once beforehand, in 113 core-hours, which the runs below leave out.", "VASP prints its BRMIX warning once in a charged cell's first, rough run, since that starts from neutral atoms' density. That one is harmless."]}, "run_times": ["r²SCAN relaxation in VASP, 2 runs (64 to 216 atoms): 292 to 543 s each on 32 vCPUs (AMD EPYC).", "r²SCAN relaxation in VASP (64 atoms): 47 s on 16 vCPUs (AMD EPYC).", "r²SCAN force constants in VASP (64 atoms): 626 s on 16 vCPUs (AMD EPYC).", "the change in the force constants, and the supercell's stability, 4 runs: 2 s each on 4 vCPUs (AMD EPYC, Intel Xeon).", "r²SCAN force constants in VASP, 2 runs (216 atoms): 1,290 to 1,465 s each on 32 vCPUs (AMD EPYC).", "the T-matrix, and the Boltzmann equation in phono3py, 3 runs: 312 to 379 s each on 16 vCPUs (AMD EPYC, Intel Xeon).", "the scattering's phase shifts, for any resonances, 3 runs: 85 to 93 s each on 16 vCPUs (AMD EPYC, Intel Xeon).", "HSE06 relaxation in VASP (64 atoms): 256 s on 16 vCPUs (AMD EPYC).", "HSE06 force constants in VASP (64 atoms): 1,271 s on 16 vCPUs (AMD EPYC).", "PBEsol relaxation in VASP (64 atoms): 41 s on 16 vCPUs (AMD EPYC).", "PBEsol force constants in VASP (64 atoms): 212 s on 16 vCPUs (AMD EPYC)."]}